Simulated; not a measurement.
{"formula": "Ca2ScNbO6", "space_group": "P2_1/c", "property": "lattice thermal conductivity", "of": {"temperature_K": 600}, "method": {"name": "the phonons' Boltzmann equation with three-phonon, four-phonon and isotope scattering, and wave-like tunnelling between branches, on forces from r²SCAN", "program": "The DFT code, phono3py 4.13 and FourPhonon 1.3, with our own scripts for the force constants", "known_error": "In our test of r²SCAN near 300 K on 7 crystals with such strongly damped phonons, it was typically a factor of 1.4 from the measured value, and mostly too low."}, "notes": ["The crystal is taken as perfectly ordered, and any mixing of its elements on one kind of site, as in a solid solution, would usually lower the conductivity, and greatly if their masses differ widely.", "The conductivity is a mean over directions, for the perfect lattice as it is at 0 K, whether or not that survives to this temperature.", "The force constants were fitted to the forces in 70 randomly displaced supercells, with Born charges found by perturbation theory with r²SCAN.", "The strongest bonds set the cubic forces' share, which says little of a loosely held atom.", "The carriers' medians are weighted by the heat that each mode carries, and that of the free path needn't be the product of the other two. These medians follow whichever modes still carry the heat, so more scattering can raise them.", "Branches are counted from the lowest at each wavevector.", "The phonons' mesh has 315 wavevectors, and a listed mode's share of the heat is that of all its equivalent wavevectors together. The modes nearest Γ also stand for the longer waves that the mesh misses, so their shares, and those of the lowest frequencies, depend on the mesh. The four-phonon rates are sampled at random, so the lifetime and share of a mode that is scattered mostly that way can be far off.", "Tunnelling between branches is in the conductivity, and is left out of the shares of the heat and of the medians.", "An element's sites are numbered in the order in which the structure lists them.", "Wavevectors q are in the reciprocal axes of the conventional cell.", "The remaining notes are on the crystal's structure and ground state.", "In a wide-gap oxide of Ti, V, Nb, Ta, Mo or W, the gap in r²SCAN is typically 0 to 15% below the measured edge of absorption, by our tests."], "caution": "Some of these results are doubtful; see the notes after them.", "values": {"conductivity_W_per_m_K": 2.9, "conductivity_by_axis_W_per_m_K": {"a": 2.9, "b": 2.7, "c": 2.9}, "isotopically_pure_conductivity_W_per_m_K": 2.9, "conductivity_in_100_nm_grains_W_per_m_K": 2.6, "conductivity_by_axis_within_one_100_nm_grain_W_per_m_K": {"a": 2.6, "b": 2.5, "c": 2.6}, "frequency_below_which_heat_is_carried_in_100_nm_grains_cm-1": {"50%": 95, "90%": 305}, "percent_of_heat_by_the_lowest_three_branches_in_100_nm_grains": 64, "lattice_thermal_diffusivity_mm2_per_s": 0.9, "isochoric_heat_capacity_MJ_per_m3_K": 3.18, "heat_carriers": {"median_free_path_nm": 12, "median_speed_km_per_s": 3.8, "median_lifetime_ps": 2.5, "percent_of_heat_capacity_that_carries_half_the_heat": 0.5}, "frequency_below_which_heat_is_carried_cm-1": {"50%": 85, "90%": 287}, "percent_of_heat_by_frequency_cm-1": {"0 to 50": 17, "50 to 100": 47, "100 to 150": 13, "150 to 200": 6, "200 to 250": 4, "250 to 300": 5, "300 to 350": 3, "350 to 400": 3, "over 400": 3}, "percent_of_heat_by_branch": {"1": 24, "2": 21, "3": 25, "4": 3, "5": 1, "6": 1, "7 to 60": 26}, "modes_that_carry_the_most_heat": [{"branch": 3, "at": "q = (1/9, 0, −1/45)", "equivalent_wavevectors": 2, "frequency_cm-1": 61, "speed_km_per_s": 7.7, "lifetime_ps": 6.3, "percent_of_heat": 3.6}, {"branch": 3, "at": "q = (1/9, 0, −2/9)", "equivalent_wavevectors": 2, "frequency_cm-1": 66, "speed_km_per_s": 7.7, "lifetime_ps": 5.7, "percent_of_heat": 3.4}, {"branch": 3, "at": "q = (0, 1/7, 0)", "equivalent_wavevectors": 2, "frequency_cm-1": 69, "speed_km_per_s": 7.8, "lifetime_ps": 4.4, "percent_of_heat": 3.1}, {"branch": 3, "at": "q = (0, 1/7, 1/5)", "equivalent_wavevectors": 4, "frequency_cm-1": 98, "speed_km_per_s": 7.5, "lifetime_ps": 2.8, "percent_of_heat": 3.0}, {"branch": 3, "at": "q = (0, 0, 1/5)", "equivalent_wavevectors": 2, "frequency_cm-1": 70, "speed_km_per_s": 7.8, "lifetime_ps": 4.5, "percent_of_heat": 2.8}, {"branch": 1, "at": "q = (1/9, 0, −1/45)", "equivalent_wavevectors": 2, "frequency_cm-1": 35, "speed_km_per_s": 4.4, "lifetime_ps": 14, "percent_of_heat": 2.5}, {"branch": 3, "at": "q = (1/9, 1/7, −1/45)", "equivalent_wavevectors": 4, "frequency_cm-1": 93, "speed_km_per_s": 7.2, "lifetime_ps": 2.5, "percent_of_heat": 2.4}, {"branch": 3, "at": "q = (1/9, 1/7, −2/9)", "equivalent_wavevectors": 4, "frequency_cm-1": 95, "speed_km_per_s": 7.2, "lifetime_ps": 2.5, "percent_of_heat": 2.4}], "heat_capacity_weighted_anharmonic_linewidth_percent_of_frequency": 5.7, "cubic_forces_at_classical_thermal_displacements_percent_of_harmonic": 21, "four_phonon_percent_of_heat_carrying_phonons_scattering": 17, "tunnelling_percent_of_conductivity": 35}, "structure": {"cell": {"a": 5.485, "b": 5.658, "c": 9.581, "beta": 124.96}, "sites": [["Ca", "4e", 0.2615, 0.0516, 0.7486], ["Sc", "2a", 0, 0, 0], ["Nb", "2d", 0.5, 0, 0.5], ["O", "4e", 0.1591, 0.0339, 0.2571], ["O", "4e", 0.2576, 0.6962, 0.0495], ["O", "4e", 0.3604, 0.2104, 0.0539]], "relaxed_in": "r²SCAN", "starting_structure": "a calculated one from the Materials Project"}, "ground_state": {"method": "r²SCAN", "program": "dft", "energy_above_hull_meV_per_atom": 0, "magnetic_order": "none"}, "notes_on_the_results": {"notes": ["The conductivity would be 16% higher without four-phonon scattering, and unchanged in the relaxation-time approximation.", "Our own correction for the longest sound waves, which phono3py's mesh samples poorly, gives 12% of the conductivity.", "The grains' walls are taken to scatter every phonon. The conductivity in grains includes 0.99 W/(m K) of tunnelling, which was calculated again with the walls' scattering added to the modes' widths. The values by axis within one grain include tunnelling.", "Tunnelling isn't calculated again for the mean values without four-phonon scattering and with one isotope of each element, but is held at 0.99 W/(m K).", "By the fitted force constants, the lowest optical mode at Γ is 110 cm⁻¹, with 43% of its kinetic energy on Nb, 28% on O (17% on O2) and 22% on Ca; and the lowest mode of the waves that double the cell, at q = (0, 0, 1/2), is 83 cm⁻¹, moving the atoms mostly along a, with 35% of its kinetic energy on Nb, 28% on O (12% on O2), 23% on Ca and 14% on Sc. A mode can be low because its atoms are heavy, so these shares needn't show which atom is held most loosely.", "At 600 K its phonons are strongly damped. Heat then also shifts their frequencies, which is left out, and can change the value by a third or more.", "A separate calculation of its harmonic spectrum, by frozen waves, found no imaginary mode at its own wavevectors."]}, "run_times": {"this_property": ["Drawing of randomly displaced supercells: 3 s on 4 vCPUs (AMD EPYC).", "r²SCAN single point, 68 runs: from 10 s (60 atoms, 2×2×2 k-mesh) to 32 s (100 atoms, 2×2×2 k-mesh) on 16 vCPUs, summing to 18 min.", "r²SCAN single point, 6 runs (60 atoms, 6 k-points): 21 to 29 s each on 4 vCPUs (AMD EPYC), summing to 2.4 min.", "r²SCAN DFPT permittivity and Born charges with their ground state (20 atoms, 36 k-points, further k-points of its own for the field's response): 12 s on 16 vCPUs (AMD EPYC).", "phono3py and FourPhonon, phonon Boltzmann transport with three-phonon scattering and randomly sampled four-phonon processes, after a fit of force constants to given forces (20 atoms, 315 three-phonon q-points): 4.5 min on 16 vCPUs (Intel Xeon).", "Together these used 6.3 vCPU-hours."]}}